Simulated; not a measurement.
{"series": "the step H in the O vacancy + H on a nearby anion → the vacancy + H₂, in a cell of charge +2, at the O vacancy of amorphous InGaZnO₄ in a stack of amorphous SiO₂ on amorphous InGaZnO₄ (model 2), by its depth at interface 1, amorphous InGaZnO₄ under amorphous SiO₂", "what_changes": "its depth, and with it the local bonds and strain, which differ from site to site", "about": "These values are gathered from the members' own records, and the series may have further members that aren't given here. A pair of members is compared in the methods that have both. The methods disagree on it if two put it in opposite orders, each by more than any stated margin, and it's otherwise too close to tell if one is within that margin. Signs are counted likewise. A percentage is null where the mean size is within the margin. Agreement between methods doesn't show that they're right.", "quantities": [{"quantity": "the barrier from the start, in eV", "methods_and_checks": ["Plane-wave PAW DFT, with waves that fade out about a cutoff of 510 eV and end at 561, the one k-point (¼, ¼, ¼) and 0.01 eV of Gaussian smearing. A learned potential proposed each route, and r²SCAN and HSE06 each relaxed its ends and its elastic band, unless a member's note says otherwise. The other hybrids are single points on HSE06's path, and the other functionals on r²SCAN's. Each member has its own lowest route, so the partner atoms can differ, as well as what the series changes. A route has a start and an end. Each is this route's own local minimum, with the reactants or the products side by side, and their lowest form can lie well under it. Against 10 measured activation energies of H₂'s reaction with dangling bonds and of the H's loss, with zero-point terms, HSE06 was 0.35 eV off on average (16% of their size). That missed our marks, but beat predicting no change between like cases. The others' mean misses were: HISS 0.36 eV (17%), r²SCAN 0.39 eV (18%). At the Si and Ge of a channel, its barriers counted from H₂ in the gas were on average 0.33 eV too low (21%), and its energies to free an H atom 0.48 eV too high (18%). Some of the measured barriers count from H₂ dissolved in the oxide, which could move that first error by 0.1 eV (6%) either way. Those are all in Si, SiGe, SiC or SiO₂, and no other material's, passivant's or step's energy was checked."], "members": [{"member": "at a depth of 1.2 Å (O76, which was bonded to two Zn and one In)", "note": "In r²SCAN another route's start, with the reactants placed otherwise, lies 0.45 eV under this one's, so the barrier from there is that much higher."}, {"member": "at a depth of 2.3 Å (O106, which was bonded to one Ga, one In and one Zn)", "note": "In HSE06 and r²SCAN the program warned that an end may lie above its minimum, which would make the barrier from it too low. In HSE06 and r²SCAN an atom over 5 Å away moves by over 0.4 Å between the ends, so the energies may include a change in the stack itself. In HSE06 the path dips at least 0.05 eV under its start on that side of the top, so the barrier from that dip is higher. In r²SCAN the path dips at least 0.05 eV under its end on that side of the top, so the barrier from that dip is higher. In r²SCAN another route's start, with the reactants placed otherwise, lies 0.30 eV under this one's, so the barrier from there is that much higher. The two paths differ in whether In32–O222 and In40–O78 change, so some of the functionals' spread may come from that."}, {"member": "at a depth of 3.2 Å (O131, which was bonded to two Ga and one Zn)", "note": "The two functionals' paths differ, so only the values on HSE06's are given here. In HSE06 an atom over 5 Å away moves by over 0.4 Å between the ends, so the energies may include a change in the stack itself. In r²SCAN another route's end, with the products placed otherwise, lies 0.58 eV under this one's, so the barrier from there is that much higher. The two paths differ in whether Ga8–O238, Ga11–O212, Ga15–O191, In29–O98, In37–O139, Zn45–O63, Zn48–O107, Zn53–O73, Zn60–O66, In36–O192, Ga20–O212, In27–O63, In29–O75, In32–O222, In32–O224, Zn53–O92, Zn53–O139, Zn59–O111, In29–O224, In34–O192 and Zn56–O186 change, so some of the functionals' spread may come from that. HSE06's end relaxed to another structure than r²SCAN's, with an atom over 0.7 Å away, so their reaction energies and the barriers from there can't be compared.", "HSE06": 1.38, "HISS": 1.52}]}, {"quantity": "the reverse barrier, in eV", "methods_and_checks": ["Plane-wave PAW DFT, with waves that fade out about a cutoff of 510 eV and end at 561, the one k-point (¼, ¼, ¼) and 0.01 eV of Gaussian smearing. A learned potential proposed each route, and r²SCAN and HSE06 each relaxed its ends and its elastic band, unless a member's note says otherwise. The other hybrids are single points on HSE06's path, and the other functionals on r²SCAN's. Each member has its own lowest route, so the partner atoms can differ, as well as what the series changes. A route has a start and an end. Each is this route's own local minimum, with the reactants or the products side by side, and their lowest form can lie well under it. Against 10 measured activation energies of H₂'s reaction with dangling bonds and of the H's loss, with zero-point terms, HSE06 was 0.35 eV off on average (16% of their size). That missed our marks, but beat predicting no change between like cases. The others' mean misses were: HISS 0.36 eV (17%), r²SCAN 0.39 eV (18%). At the Si and Ge of a channel, its barriers counted from H₂ in the gas were on average 0.33 eV too low (21%), and its energies to free an H atom 0.48 eV too high (18%). Some of the measured barriers count from H₂ dissolved in the oxide, which could move that first error by 0.1 eV (6%) either way. Those are all in Si, SiGe, SiC or SiO₂, and no other material's, passivant's or step's energy was checked."], "members": [{"member": "at a depth of 1.2 Å (O76, which was bonded to two Zn and one In)", "note": "In r²SCAN another route's start, with the reactants placed otherwise, lies 0.45 eV under this one's, so the barrier from there is that much higher.", "HSE06": 0.16, "HISS": 0.19, "r²SCAN": 0.17}, {"member": "at a depth of 2.3 Å (O106, which was bonded to one Ga, one In and one Zn)", "note": "In HSE06 and r²SCAN the program warned that an end may lie above its minimum, which would make the barrier from it too low. In HSE06 and r²SCAN an atom over 5 Å away moves by over 0.4 Å between the ends, so the energies may include a change in the stack itself. In HSE06 the path dips at least 0.05 eV under its start on that side of the top, so the barrier from that dip is higher. In r²SCAN the path dips at least 0.05 eV under its end on that side of the top, so the barrier from that dip is higher. In r²SCAN another route's start, with the reactants placed otherwise, lies 0.30 eV under this one's, so the barrier from there is that much higher. The two paths differ in whether In32–O222 and In40–O78 change, so some of the functionals' spread may come from that.", "HSE06": 0.0, "HISS": 0.0, "r²SCAN": 0.01}, {"member": "at a depth of 3.2 Å (O131, which was bonded to two Ga and one Zn)", "note": "The two functionals' paths differ, so only the values on HSE06's are given here. In HSE06 an atom over 5 Å away moves by over 0.4 Å between the ends, so the energies may include a change in the stack itself. In r²SCAN another route's end, with the products placed otherwise, lies 0.58 eV under this one's, so the barrier from there is that much higher. The two paths differ in whether Ga8–O238, Ga11–O212, Ga15–O191, In29–O98, In37–O139, Zn45–O63, Zn48–O107, Zn53–O73, Zn60–O66, In36–O192, Ga20–O212, In27–O63, In29–O75, In32–O222, In32–O224, Zn53–O92, Zn53–O139, Zn59–O111, In29–O224, In34–O192 and Zn56–O186 change, so some of the functionals' spread may come from that. HSE06's end relaxed to another structure than r²SCAN's, with an atom over 0.7 Å away, so their reaction energies and the barriers from there can't be compared.", "HSE06": 0.07, "HISS": 0.07}], "agreement": {"margin": 0.05, "all methods": {"on_each_member's_sign": {"agree": 2, "disagree": 0, "too_close_to_tell": 1}, "on_each_pair's_order": {"agree": 3, "disagree": 0}}, "HISS against HSE06": {"on_each_member's_sign": {"agree": 2, "disagree": 0, "too_close_to_tell": 1}, "on_each_pair's_order": {"agree": 3, "disagree": 0}, "mean_difference": 0.01, "mean_absolute_difference_as_percent_of_the_mean_size": 13.0, "mean_absolute_difference_in_changes_between_members_as_percent_of_their_mean_size": 18.8}, "r²SCAN against HSE06": {"on_each_member's_sign": {"agree": 1, "disagree": 0, "too_close_to_tell": 1}, "on_each_pair's_order": {"agree": 1, "disagree": 0}, "mean_difference": 0.01, "mean_absolute_difference_as_percent_of_the_mean_size": 12.5, "mean_absolute_difference_in_changes_between_members_as_percent_of_their_mean_size": 0.0}}}, {"quantity": "the reaction energy, in eV", "methods_and_checks": ["Plane-wave PAW DFT, with waves that fade out about a cutoff of 510 eV and end at 561, the one k-point (¼, ¼, ¼) and 0.01 eV of Gaussian smearing. A learned potential proposed each route, and r²SCAN and HSE06 each relaxed its ends and its elastic band, unless a member's note says otherwise. The other hybrids are single points on HSE06's path, and the other functionals on r²SCAN's. Each member has its own lowest route, so the partner atoms can differ, as well as what the series changes. A route has a start and an end. Each is this route's own local minimum, with the reactants or the products side by side, and their lowest form can lie well under it. Against 10 measured activation energies of H₂'s reaction with dangling bonds and of the H's loss, with zero-point terms, HSE06 was 0.35 eV off on average (16% of their size). That missed our marks, but beat predicting no change between like cases. The others' mean misses were: HISS 0.36 eV (17%), r²SCAN 0.39 eV (18%). At the Si and Ge of a channel, its barriers counted from H₂ in the gas were on average 0.33 eV too low (21%), and its energies to free an H atom 0.48 eV too high (18%). Some of the measured barriers count from H₂ dissolved in the oxide, which could move that first error by 0.1 eV (6%) either way. Those are all in Si, SiGe, SiC or SiO₂, and no other material's, passivant's or step's energy was checked."], "members": [{"member": "at a depth of 1.2 Å (O76, which was bonded to two Zn and one In)", "note": "In r²SCAN another route's start, with the reactants placed otherwise, lies 0.45 eV under this one's, so the barrier from there is that much higher."}, {"member": "at a depth of 2.3 Å (O106, which was bonded to one Ga, one In and one Zn)", "note": "In HSE06 and r²SCAN the program warned that an end may lie above its minimum, which would make the barrier from it too low. In HSE06 and r²SCAN an atom over 5 Å away moves by over 0.4 Å between the ends, so the energies may include a change in the stack itself. In HSE06 the path dips at least 0.05 eV under its start on that side of the top, so the barrier from that dip is higher. In r²SCAN the path dips at least 0.05 eV under its end on that side of the top, so the barrier from that dip is higher. In r²SCAN another route's start, with the reactants placed otherwise, lies 0.30 eV under this one's, so the barrier from there is that much higher. The two paths differ in whether In32–O222 and In40–O78 change, so some of the functionals' spread may come from that.", "r²SCAN": 0.94}, {"member": "at a depth of 3.2 Å (O131, which was bonded to two Ga and one Zn)", "note": "The two functionals' paths differ, so only the values on HSE06's are given here. In HSE06 an atom over 5 Å away moves by over 0.4 Å between the ends, so the energies may include a change in the stack itself. In r²SCAN another route's end, with the products placed otherwise, lies 0.58 eV under this one's, so the barrier from there is that much higher. The two paths differ in whether Ga8–O238, Ga11–O212, Ga15–O191, In29–O98, In37–O139, Zn45–O63, Zn48–O107, Zn53–O73, Zn60–O66, In36–O192, Ga20–O212, In27–O63, In29–O75, In32–O222, In32–O224, Zn53–O92, Zn53–O139, Zn59–O111, In29–O224, In34–O192 and Zn56–O186 change, so some of the functionals' spread may come from that. HSE06's end relaxed to another structure than r²SCAN's, with an atom over 0.7 Å away, so their reaction energies and the barriers from there can't be compared.", "HSE06": 1.32, "HISS": 1.45}]}]}